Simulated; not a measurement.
{"formula": "Y2Fe2Si2C", "space_group": "C2/m", "property": "magnetocrystalline anisotropy and orbital moments", "method": {"name": "r²SCAN with spin–orbit coupling, in the projected form, by second variation, summed by tetrahedra", "program": "dft", "known_error": "On 20 ferromagnetic metals in our tests, given their measured structures and orders, it had the measured easy direction for 16 and the anisotropy constant within a factor of two for 10, but another order can reverse its sign. r²SCAN has no unique form for spins that can tilt. On 60 random magnets with small cells, in the DFT code but with smearing, older PAW data and coarser k-meshes, the spin–orbit part in its multicollinear form, which we trust less, differed from the projected form's by a median of 21%, and had the other sign for 6. In the projected form, second variation came within 10% of self-consistent runs for 56 of the 58 of those that had both."}, "notes": ["In the calculated order, spins are opposed in half of the Fe–Fe pairs at 2.93 Å and in all at 3.59 Å. The real crystal's pattern can be another.", "The anisotropy is for 0 K, and includes the dipolar energy. We haven't tested the orbital moments against measurements.", "The remaining notes are on the crystal's structure and ground state.", "r²SCAN can give a metal moments that are too large, or that the real one lacks, and can choose the wrong order."], "caution": "The crystal's structure or ground state is in some doubt; see the notes after the results.", "structure": {"cell": {"a": 10.712, "b": 3.938, "c": 6.811, "beta": 130.12}, "sites": [["Y", "4i", 0.4413, 0, 0.7069], ["Fe", "4i", 0.2007, 0, 0.0979], ["Si", "4i", 0.1595, 0, 0.7143], ["C", "2a", 0, 0, 0]], "relaxed_in": "r²SCAN", "starting_structure": "a calculated one from the Materials Project"}, "values": {"anisotropy_constant_MJ_per_m3": 0.08, "anisotropy_energy_meV_per_magnetic_atom": 0.028, "easy_axis": "[1 0.20 0.51]", "hard_axis": "[0.27 −0.34 1]", "direction_is_clear_of_the_k_point_error": true, "orbital_moments_μB": {"spins along [1 0.20 0.51]": {"Y": 0.0, "Fe": 0.047}, "spins along [0.01 1 0.16]": {"Y": -0.003, "Fe": 0.028}}}, "ground_state": {"method": "r²SCAN", "program": "dft", "energy_above_hull_meV_per_atom": 0, "magnetic_order": "antiferromagnetic"}, "notes_on_the_results": {"notes": ["Spin–orbit coupling is added to the collinear state by second variation. In r²SCAN the spin moments within atomic spheres are Fe ±1.50 μB.", "The easiest direction is [1 0.20 0.51]. Spins along [0.01 1 0.16] cost 0.0276 meV per magnetic atom more, and along [0.27 −0.34 1], the hardest, 0.0427. The barrier between the first two is K = 0.080 MJ/m³, to within about 0.006 from the k-points and how they are summed. The order has less symmetry than the crystal, and this is for the domain whose spins are reversed by the shortest step along [1 −1 2] and kept by that along [112].", "In meV per magnetic atom, the energy along [0.01 1 0.16] less that along [1 0.20 0.51] is made of +0.0334 from spin–orbit coupling in second variation with smearing, −0.0039 from removing the smearing and −0.0020 from the dipolar fields between the atoms (without a sample's shape). Half the change in each element's spin–orbit energy is Y +0.0039, Fe +0.0255, Si +0.0049, C −0.0011. That splits what two elements cause together equally between them, and would add up to the first part if second order were exact.", "Orbital moments are means over a site's atoms, projected on orthogonalised (Löwdin) atomic orbitals, in second variation, and positive where parallel to the atom's spin.", "The dipolar part is summed over the spin density of the run without spin–orbit coupling. It leaves out each atom's field on itself, taking an atom to be all the points that lie nearest to it. With touching spheres as the atoms, it would be −0.0037 meV per magnetic atom, in place of −0.0020.", "In its projected form, r²SCAN sees the spin density only along the direction that is being tested, so a tilt of the spins away from that direction has no exchange field.", "The finest k-mesh has 1,568 points. The directions' energies are summed on it by tetrahedra, which have no smearing but converge more slowly with the k-mesh. The density, the spin and orbital moments and the elements' shares have a Gaussian smearing of 0.1 eV. The PAW data and the cutoff, of 561 eV, are the defaults of the DFT code.", "The remaining notes are on the crystal's structure and ground state.", "In its magnetic order, a distortion shifts atoms by up to 0.02 Å, which is averaged out in the structure that is given."]}, "run_times": {"this_property": ["r²SCAN single point (14 atoms, 196 k-points, spin-polarised): 26 s on 8 vCPUs (Intel Xeon).", "NumPy and SciPy, dipolar sum over the spin density: 3 s on 8 vCPUs (Intel Xeon).", "r²SCAN single point with force-theorem magnetic anisotropy, continued from the converged state (14 atoms, 196 k-points, 1,568-point k-mesh for the non-self-consistent bands, spin-polarised): 8.2 min on 8 vCPUs (Intel Xeon).", "Together these used 69 vCPU-minutes."]}}